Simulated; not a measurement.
{"formula": "Cs2SnNb6Cl18", "space_group": "R-3", "property": "relaxed structure and formation energy", "method": {"name": "r²SCAN+rVV10", "program": "dft"}, "notes": ["A learned potential took the relaxation's first steps, and DFT finished it. No distortion of lower symmetry was looked for, except any that an order of spins or orbitals brings, so the crystal may be unstable against one.", "The values with spin–orbit coupling rest on a further run, with no atom moved. All the others leave it out.", "The hull is built from a list of measured and predicted phases of these elements, in the same method. Most of those were relaxed by a learned potential and then loosely by DFT, which in a few left the potential's cell as it was.", "In our tests the cohesive energies of 22 transition metals missed by 0.4 eV per atom on average, and a compound carries its elements' errors in proportion.", "A label such as Cl1 counts that element's sites, in the structure's order.", "Our list of phases has no other structure of this formula, so none was compared.", "The gap of a halide in r²SCAN+rVV10 is typically 25 to 35% too narrow, by our tests."], "values": {"formation_energy_eV_per_atom": -1.723, "energy_above_hull_meV_per_atom": 0, "cohesive_energy_eV_per_atom": 4.29, "band_gap_eV": 1.19, "gap_is_direct": false, "least_direct_gap_eV": 1.21, "density_g_per_cm3": 3.93, "volume_Å3_per_atom": 24.73, "magnetic_order": "none", "formation_energy_with_spin_orbit_eV_per_atom": -1.722, "band_gap_with_spin_orbit_eV": 1.18, "least_direct_gap_with_spin_orbit_eV": 1.19, "dimensions_of_bonding": 3, "is_polar": false, "nearest_neighbours_Å": {"Nb–Cl": 2.46, "Sn–Cl": 2.83, "Cs–Cl": 3.47}, "neighbours": {"Cs": "12 Cl (3 at 3.47, 6 at 3.60 and 3 at 3.63 Å) [CsCl₁₂ anticuboctahedron]", "Sn": "6 Cl at 2.83 Å [SnCl₆ octahedron]", "Nb": "5 Cl (2 at 2.46, 2 at 2.47 and 1 at 2.61 Å) and 4 Nb (2 at 2.91 and 2 at 2.92 Å)", "Cl1": "1 Nb at 2.61 Å, 1 Sn at 2.83 Å (Nb–Cl–Sn 134°) and 1 Cs at 3.47 Å", "Cl2": "2 Nb at 2.47 Å (72° apart) and 2 Cs at 3.60 and 3.63 Å", "Cl3": "2 Nb at 2.46 Å (73° apart) and 1 Cs at 3.60 Å"}, "lowest_mixture_of_other_formulas": [{"formula": "CsNb4Cl11", "space_group": "Pmma", "share_of_atoms": 0.593, "formation_energy_eV_per_atom": -1.75, "structure_is_from": "the Materials Project"}, {"formula": "Nb3Cl8", "space_group": "P-3m1", "share_of_atoms": 0.204, "formation_energy_eV_per_atom": -1.655, "structure_is_from": "the Materials Project"}, {"formula": "Cs2NbCl6", "space_group": "I4/mmm", "share_of_atoms": 0.167, "formation_energy_eV_per_atom": -2.057, "structure_is_by_analogy": true}, {"formula": "Sn", "share_of_atoms": 0.037}], "energy_above_that_mixture_meV_per_atom": -6}, "structure": {"cell": {"a": 9.415, "c": 26.089}, "sites": [["Cs", "6c", 0, 0, 0.2771], ["Sn", "3a", 0, 0, 0], ["Nb", "18f", 0.0363, 0.1946, 0.5455], ["Cl", "18f", 0.0286, 0.2578, 0.9371], ["Cl", "18f", 0.0425, 0.2301, 0.3921], ["Cl", "18f", 0.0599, 0.2515, 0.1661]], "relaxed_in": "r²SCAN+rVV10", "before_relaxation": {"source": "a guess, made by putting other elements into another crystal's structure, and relaxing or resizing it with learned potentials", "space_group": "R-3", "cell": {"a": 9.536, "c": 26.281}, "sites": [["Cs", "6c", 0, 0, 0.2764], ["Sn", "3a", 0, 0, 0], ["Nb", "18f", 0.0365, 0.1928, 0.5451], ["Cl", "18f", 0.0242, 0.2567, 0.9368], ["Cl", "18f", 0.0421, 0.2267, 0.3928], ["Cl", "18f", 0.061, 0.2565, 0.1657]]}}, "notes_on_the_results": {"notes": ["Through its 6 Cl, Sn shares corners with 6 Nb. Through its 5 Cl, Nb shares corners with 1 Sn and 4 Nb (Nb–Cl–Nb 72 to 73°). That count leaves out Cs.", "The formation energy is relative to bcc Cs, grey Sn, bcc Nb and Cl₂ molecules.", "The relaxed crystal is itself among the listed phases, one built by analogy with a form of Cs₂PbNb₆Cl₁₈.", "No lower state came from starting with parallel or opposed spins.", "The band gap is indirect, from the zone-boundary point k = (0, 0, 1.5) to a point near k = (0.29, −0.19, 0.83). At their nearest, the two edges' k-points lie 0.25 Å⁻¹ apart. The least direct gap lies at the zone-boundary point k = (0, 0, 1.5). Here k is in the reciprocal axes of the conventional cell."], "on_the_method": {"known_error": "On compounds with a large volume per atom in our tests, it missed measured formation enthalpies by 0.06 eV per atom and volumes by 1.7% on average. Its competing phases and elements may have used any of our builds. Put on one zero, their energies agreed within 0.13 meV per atom in nine of ten, but about one magnetic run in fifty ended in another state."}}, "run_times": {"relaxation_and_ground_state": ["The learned potential PET-MAD, first guess at the structure, which DFT may not use (27 atoms): 14 s on 4 vCPUs (AMD EPYC).", "r²SCAN+rVV10 single point, 3 runs (27 atoms): from 13 s (16 k-points, spin-polarised) to 37 s (16 k-points, spin-polarised, light settings) on 16 vCPUs (Intel Xeon), summing to 65 s.", "r²SCAN+rVV10 single point, 2 runs (27 atoms, 16 k-points): 17 s and 23 s (light settings) on 4 vCPUs (Intel Xeon).", "r²SCAN+rVV10 relaxation (27 atoms, 16 k-points, 7 steps): 8 s on 16 vCPUs (AMD EPYC).", "r²SCAN+rVV10 single point with band energies, 3 runs (27 atoms, 16 k-points): from 15 s (bands at 19 k-points) to 19 s (bands at 22 k-points) on 16 vCPUs (Intel Xeon), summing to 53 s.", "r²SCAN+rVV10+SOC single point with band energies (27 atoms, 16 k-points, bands at 10 k-points): 23 s on 16 vCPUs (Intel Xeon).", "Together these used 43 vCPU-minutes."]}}